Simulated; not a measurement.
{"formula": "Li2Mg3MnO6", "space_group": "C2/m", "property": "refractive index and optical absorption", "method": {"name": "r²SCAN+U by independent particles, moved to HSE06's gap, without excitons, local fields, phonons or spin–orbit coupling", "program": "dft", "known_error": "We have no test on magnets, and in our tests on 54 other crystals with direct gaps over 1.2 eV, it missed the refractive index measured below the gap by 3% on average."}, "notes": ["In a magnet one shift for all transitions is crude, and those within an ion's own shell, which colour many such crystals, are missing.", "The onsets share the error of HSE06's gap. In our tests on 44 magnetic insulators of 3d metals, HSE06 missed the measured gap, mostly an edge of absorption, by 0.7 eV on average, and was usually too wide.", "Coordinates of k are in the reciprocal axes of the conventional cell.", "The remaining notes are on the crystal's structure and ground state.", "In our tests on oxides, the gap in r²SCAN with a U missed measured ones by 0.5 eV on average, and was about as often too wide as too narrow.", "r²SCAN+U can choose the wrong magnetic order, or give one to a crystal that really has none."], "caution": "The crystal's structure or ground state is in some doubt; see the notes after the results.", "structure": {"cell": {"a": 5.103, "b": 8.76, "c": 5, "beta": 110.5}, "sites": [["Li", "4g", 0, 0.1643, 0], ["Mg", "2c", 0, 0, 0.5], ["Mg", "4h", 0, 0.3302, 0.5], ["Mn", "2b", 0, 0.5, 0], ["O", "4i", 0.2719, 0, 0.2358], ["O", "8j", 0.2365, 0.3446, 0.2494]], "relaxed_in": "r²SCAN+U (U = 1.7 eV on Mn)", "starting_structure": "a calculated one from the Alexandria database"}, "values": {"refractive_index_at_long_wavelengths": 1.98, "electronic_permittivity": 3.93, "refractive_index_at_589_nm": 2.05, "refractive_index_at_589_nm_by_polarisation": {"along b": 2.02, "perpendicular to the bc plane": 2.04, "along c": 2.1}, "birefringence_at_long_wavelengths": 0.065, "birefringence_at_589_nm": 0.077, "abbe_number": 18, "onset_of_direct_absorption_at_1_per_μm_eV": 3.95, "onset_above_band_gap_eV": 0.67, "onset_of_direct_absorption_at_10_per_μm_eV": 4.1, "direct_absorption_at_589_nm_per_μm": 0, "efficiency_of_an_ideal_solar_cell_0.5_μm_thick_by_direct_absorption_percent": 0.1}, "ground_state": {"method": "r²SCAN+U", "program": "dft", "energy_above_hull_meV_per_atom": 45, "magnetic_order": "ferromagnetic", "kind_of_order_is_decided_in_this_method": false}, "notes_on_the_results": {"notes": ["Every transition is moved up by 1.28 eV, which makes the least direct gap 3.83 eV, as in HSE06. The band gap in HSE06 is 3.28 eV, and without phonons nothing is absorbed between the two.", "The transition across r²SCAN+U's least direct gap, at a point near k = (0.44, 0.14, −0.43), is forbidden or nearly so: its Kane energy 2|p|²/m is under 0.01 eV. The first transition at that point whose mean Kane energy is 1 eV or more lies 0.94 eV higher.", "Some polarisation reaches 1 per μm at 3.93 eV, and at 4.13 eV all of them do, a spread of 0.20 eV. The first polarisation lies along b and the last at 31° from c, 90° apart.", "Up to 11 eV, the mean ε₂, smoothed by 0.1 eV, has peaks of 4.5 at 5.2 eV, 4.1 at 6.3 eV and 3.7 at 7.0 eV.", "The remaining notes are on the crystal's structure and ground state.", "The magnetic order is undecided, since the lowest states are too close to rank with confidence.", "The gap depends on the order: in r²SCAN+U and on the same k-points, another state, with opposed spins and no net moment, has a gap that is 0.45 eV wider."]}, "run_times": {"this_property": ["HSE06 single point with band energies (12 atoms, 80 k-points, bands at 6 k-points, spin-polarised): 50 s on 16 vCPUs (Intel Xeon).", "r²SCAN+U single point with independent-particle optics (12 atoms, 8×8×8 k-mesh, 78 bands, k·p interpolation between the k-points, spin-polarised): 40 s on 16 vCPUs (Intel Xeon).", "r²SCAN+U single point with independent-particle optics (12 atoms, 8×8×8 k-mesh, 1 k-point for the optics, 22 empty bands, spin-polarised): 32 s on 16 vCPUs (Intel Xeon).", "Together these used 33 vCPU-minutes."]}}